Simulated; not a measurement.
{"material": "SnSe₂ on TeO₂", "family": "stacked monolayers of unlike semiconductors", "design": {"first": "TeO2", "second": "SnSe2"}, "what": "The band offsets of one monolayer on another. The barrier for an electron is the second sheet's conduction edge less the first's, and for a hole the first's valence edge less the second's. Where a sheet's two faces are of different elements, the one named last faces the other sheet. A polar sheet's free structure may be given either way up. No sheet's stability was tested. Structures are Cartesian, in Å.", "method": "Each free sheet is relaxed in r²SCAN+rVV10 within its structure type, after a rough relaxation in PBEsol. Its band edges against the vacuum are HSE06's, with r²SCAN's shift by spin–orbit coupling. A slightly strained common cell, relaxed in r²SCAN+rVV10, adds the dipole that joining makes. It stands for a twisted or incommensurate stack, on which the spacing and binding depend. The sheets' mixing of states and screening of each other are left out, as are excitons, and an alloy is one ordered cell. All is in VASP, without spin polarisation.", "check_against_measurements": {"summary": "No barrier for electrons was scored against a measurement in this family. Five between dichalcogenides of Mo, W or Pt were missed by 0.07 eV on average (Baranowski 2017, Li 2021, Catanzaro 2023, Zhao 2024, Zhang 2025). The one that was found for another sheet, from MoS₂ into BN, is converted from two measurements for holes that disagree (Xing 2020, Huberich 2026), and the calculation is 1.3 eV under their mean. The barrier for holes failed its check, mostly through doubtful measurements that it missed by up to 2.8 eV, as from WSe₂ into SnS₂ (Zribi 2019). It was 0.4 to 0.5 eV too small into BN from three dichalcogenides (Ulstrup 2019, Sushko 2020, Magorrian 2022), and 0.4 too large from MoSe₂ into PbI₂ (Xiao 2020). From WS₂ into GaS it is 0.97 eV, against 0.58 for stoichiometric GaS and 0.92 for a sulphur-poor film (Lu 2021). The least change below is a guess from those misses. No binding energy was checked.", "properties": {"barrier for electrons": {"bar": "unchecked", "least_change_taken_as_resolved": "0.6 eV"}}, "failed": {"barrier for holes": "an error in a change of 1.12 eV, against a bar of 0.35 and 1.07 for predicting no change, mostly through three doubtful measurements among nine"}}, "caution": "Some of these results are doubtful; see the notes after them.", "first": {"name": "TeO2", "formula": "TeO2", "structure_type": "as in tellurite", "edges_against_the_facing_vacuum_eV": {"r2SCAN": {"valence": -6.157, "conduction": -3.107}, "HSE06": {"valence": -6.6, "conduction": -2.851}, "HSE06_with_spin_orbit_shift": {"valence": -6.601, "conduction": -2.936}}, "edges_in_this_cell's_zone": ["Γ", "Γ"], "gap_eV": 3.665, "least_direct_gap_eV": 3.665, "vacuum_rise_from_far_to_facing_side_eV": -0.0, "before_relaxing": {"symbols": ["Te", "Te", "O", "O", "O", "O", "O", "O", "Te", "Te", "O", "O"], "cell": [[5.464, 0.0, 0.0], [0.0, 5.607, 0.0], [0.0, 0.0, 18.18818]], "positions": [[5.324668, 4.923507, 10.516627], [0.139332, 0.683493, 7.671553], [4.715432, 4.608954, 8.769145], [4.250992, 3.285702, 11.18818], [0.748568, 0.998046, 9.419035], [3.945008, 0.482202, 11.18818], [1.518992, 5.124798, 7.0], [1.213008, 2.321298, 7.0], [2.871332, 2.120007, 10.516627], [2.592668, 3.486993, 7.671553], [1.983432, 3.801546, 9.419035], [3.480568, 1.805454, 8.769145]]}, "relaxed": {"symbols": ["Te", "Te", "O", "O", "O", "O", "O", "O", "Te", "Te", "O", "O"], "cell": [[5.192909, 0.0, 0.0], [0.0, 5.571095, 0.0], [0.0, 0.0, 17.974703]], "positions": [[5.083525, 4.874988, 10.424034], [0.109384, 0.696107, 7.550669], [4.474066, 4.613458, 8.643875], [4.180796, 3.175455, 10.974703], [0.718843, 0.957636, 9.330829], [3.608567, 0.389907, 10.974703], [1.584341, 5.181187, 7.0], [1.012113, 2.39564, 7.0], [2.705839, 2.08944, 10.424034], [2.48707, 3.481654, 7.550669], [1.877612, 3.743184, 9.330829], [3.315297, 1.827911, 8.643875]]}}, "second": {"name": "SnSe2", "formula": "SnSe2", "structure_type": "octahedra, like CdI₂", "edges_against_the_facing_vacuum_eV": {"r2SCAN": {"valence": -6.34, "conduction": -5.214}, "HSE06": {"valence": -6.574, "conduction": -5.08}, "HSE06_with_spin_orbit_shift": {"valence": -6.52, "conduction": -5.068}}, "edges_in_this_cell's_zone": ["Γ", "M"], "gap_eV": 1.452, "least_direct_gap_eV": 1.83, "vacuum_rise_from_far_to_facing_side_eV": -0.0, "before_relaxing": {"symbols": ["Se", "Sn", "Se"], "cell": [[3.7037, 0.0, 0.0], [-1.85185, 3.207498, 0.0], [0.0, 0.0, 16.922763]], "positions": [[-0.0, 2.138332, 7.0], [0.0, 0.0, 8.461381], [1.85185, 1.069166, 9.922763]]}, "relaxed": {"symbols": ["Se", "Sn", "Se"], "cell": [[3.819432, 0.0, 0.0], [-1.909716, 3.307725, 0.0], [0.0, 0.0, 17.158352]], "positions": [[-0.0, 2.20515, 7.0], [-0.0, 0.0, 8.579176], [1.909716, 1.102575, 10.158352]]}}, "alignment": "type I, with both carriers lowest in SnSe₂", "barriers_from_first_into_second_eV": {"electron": -2.08, "hole": -0.133}, "stack": {"principal_strains": [[0.0094, 0.0001], [-0.0001, -0.0091]], "spacing_A": 3.139, "rigid_binding_meV_per_A2": 13.55, "rise_of_second_sheet_by_the_dipole_eV": 0.052, "before_relaxing": {"symbols": ["Te", "Te", "O", "O", "O", "O", "O", "O", "Te", "Te", "O", "O", "Te", "Te", "O", "O", "O", "O", "O", "O", "Te", "Te", "O", "O", "Te", "Te", "O", "O", "O", "O", "O", "O", "Te", "Te", "O", "O", "Te", "Te", "O", "O", "O", "O", "O", "O", "Te", "Te", "O", "O", "Te", "Te", "O", "O", "O", "O", "O", "O", "Te", "Te", "O", "O", "Te", "Te", "O", "O", "O", "O", "O", "O", "Te", "Te", "O", "O", "Se", "Sn", "Se", "Se", "Sn", "Se", "Se", "Sn", "Se", "Se", "Sn", "Se", "Se", "Sn", "Se", "Se", "Sn", "Se", "Se", "Sn", "Se", "Se", "Sn", "Se", "Se", "Sn", "Se", "Se", "Sn", "Se", "Se", "Sn", "Se", "Se", "Sn", "Se", "Se", "Sn", "Se", "Se", "Sn", "Se"], "cell": [[7.627439, 0.0, 0.0], [-1.756844, 22.97407, 0.0], [0.0, 0.0, 24.121055]], "positions": [[2.496352, 12.046124, 10.424034], [2.788627, 18.58597, 7.550669], [2.716803, 12.675261, 8.643875], [1.855676, 13.879843, 10.974703], [2.568176, 17.956834, 9.330829], [0.190396, 16.216285, 10.974703], [5.094583, 14.415811, 7.0], [3.429304, 16.752251, 7.0], [2.055215, 15.713826, 10.424034], [3.229764, 14.918268, 7.550669], [3.835768, 15.187905, 9.330829], [1.449212, 15.444189, 8.643875], [6.602879, 8.217112, 10.424034], [-0.732285, 14.756958, 7.550669], [6.823329, 8.846249, 8.643875], [5.962202, 10.050832, 10.974703], [-0.952736, 14.127822, 9.330829], [4.296923, 12.387273, 10.974703], [1.573671, 10.586799, 7.0], [-0.091608, 12.923239, 7.0], [6.161741, 11.884815, 10.424034], [-0.291148, 11.089257, 7.550669], [0.314856, 11.358893, 9.330829], [5.555738, 11.615177, 8.643875], [3.081967, 4.388101, 10.424034], [3.374242, 10.927946, 7.550669], [3.302417, 5.017237, 8.643875], [2.44129, 6.22182, 10.974703], [3.153791, 10.298811, 9.330829], [0.776011, 8.558261, 10.974703], [5.680198, 6.757787, 7.0], [4.014919, 9.094227, 7.0], [2.640829, 8.055803, 10.424034], [3.815379, 7.260245, 7.550669], [4.421383, 7.529882, 9.330829], [2.034826, 7.786165, 8.643875], [7.188494, 0.559089, 10.424034], [-0.14667, 7.098935, 7.550669], [7.408944, 1.188225, 8.643875], [6.547817, 2.392808, 10.974703], [-0.367121, 6.469799, 9.330829], [4.882538, 4.72925, 10.974703], [2.159286, 2.928775, 7.0], [0.494007, 5.265215, 7.0], [6.747356, 4.226791, 10.424034], [0.294467, 3.431233, 7.550669], [0.900471, 3.70087, 9.330829], [6.141353, 3.957154, 8.643875], [1.910738, 19.704148, 10.424034], [3.959857, 3.269923, 7.550669], [2.131188, 20.333284, 8.643875], [1.270061, 21.537867, 10.974703], [3.739406, 2.640787, 9.330829], [1.361626, 0.900238, 10.974703], [4.508968, 22.073834, 7.0], [4.600534, 1.436204, 7.0], [3.226444, 0.397779, 10.424034], [2.644149, 22.576292, 7.550669], [3.250153, 22.845929, 9.330829], [2.620441, 0.128142, 8.643875], [6.017265, 15.875136, 10.424034], [-1.3179, 22.414982, 7.550669], [6.237715, 16.504272, 8.643875], [5.376588, 17.708855, 10.974703], [-1.538351, 21.785846, 9.330829], [3.711308, 20.045297, 10.974703], [0.988056, 18.244822, 7.0], [-0.677223, 20.581262, 7.0], [5.576127, 19.542838, 10.424034], [-0.876763, 18.74728, 7.550669], [-0.270759, 19.016917, 9.330829], [4.970124, 19.273201, 8.643875], [4.238017, 17.674054, 17.121055], [4.252304, 19.86206, 15.541879], [2.338301, 18.768057, 13.962703], [6.123446, 14.392044, 17.121055], [6.137733, 16.58005, 15.541879], [4.22373, 15.486047, 13.962703], [0.424297, 17.674054, 17.121055], [0.438584, 19.86206, 15.541879], [6.15202, 18.768057, 13.962703], [2.309726, 14.392044, 17.121055], [2.324013, 16.58005, 15.541879], [0.41001, 15.486047, 13.962703], [4.195155, 11.110034, 17.121055], [4.209442, 13.29804, 15.541879], [2.295439, 12.204037, 13.962703], [6.080584, 7.828023, 17.121055], [6.094871, 10.01603, 15.541879], [4.180868, 8.922027, 13.962703], [0.381436, 11.110034, 17.121055], [0.395723, 13.29804, 15.541879], [6.109159, 12.204037, 13.962703], [2.266865, 7.828023, 17.121055], [2.281152, 10.01603, 15.541879], [0.367149, 8.922027, 13.962703], [4.152294, 4.546013, 17.121055], [4.166581, 6.73402, 15.541879], [2.252578, 5.640017, 13.962703], [6.037723, 1.264003, 17.121055], [6.05201, 3.45201, 15.541879], [4.138007, 2.358007, 13.962703], [0.338574, 4.546013, 17.121055], [0.352861, 6.73402, 15.541879], [6.066297, 5.640017, 13.962703], [2.224003, 1.264003, 17.121055], [2.23829, 3.45201, 15.541879], [0.324287, 2.358007, 13.962703], [2.352588, 20.956064, 17.121055], [4.123719, 0.17, 15.541879], [0.452872, 22.050067, 13.962703], [6.166307, 20.956064, 17.121055], [0.31, 0.17, 15.541879], [4.266591, 22.050067, 13.962703]]}, "relaxed": {"symbols": ["Te", "Te", "O", "O", "O", "O", "O", "O", "Te", "Te", "O", "O", "Te", "Te", "O", "O", "O", "O", "O", "O", "Te", "Te", "O", "O", "Te", "Te", "O", "O", "O", "O", "O", "O", "Te", "Te", "O", "O", "Te", "Te", "O", "O", "O", "O", "O", "O", "Te", "Te", "O", "O", "Te", "Te", "O", "O", "O", "O", "O", "O", "Te", "Te", "O", "O", "Te", "Te", "O", "O", "O", "O", "O", "O", "Te", "Te", "O", "O", "Se", "Sn", "Se", "Se", "Sn", "Se", "Se", "Sn", "Se", "Se", "Sn", "Se", "Se", "Sn", "Se", "Se", "Sn", "Se", "Se", "Sn", "Se", "Se", "Sn", "Se", "Se", "Sn", "Se", "Se", "Sn", "Se", "Se", "Sn", "Se", "Se", "Sn", "Se", "Se", "Sn", "Se", "Se", "Sn", "Se"], "cell": [[7.627439, 0.0, 0.0], [-1.756844, 22.97407, 0.0], [0.0, 0.0, 24.276907]], "positions": [[2.493273, 12.053869, 10.413907], [2.789363, 18.577741, 7.554741], [2.730356, 12.669697, 8.633079], [1.857191, 13.88291, 10.964942], [2.5575, 17.961287, 9.336807], [0.193158, 16.230644, 10.940124], [5.092808, 14.421789, 7.001394], [3.424603, 16.75155, 7.008365], [2.056545, 15.708613, 10.423442], [3.23177, 14.927524, 7.549293], [3.836831, 15.194563, 9.332285], [1.45556, 15.437764, 8.641756], [6.599248, 8.222936, 10.414266], [-0.732357, 14.75017, 7.553328], [6.829484, 8.837788, 8.633448], [5.970133, 10.05192, 10.966367], [-0.96365, 14.1352, 9.33453], [4.296537, 12.381161, 10.97035], [1.572285, 10.592969, 7.0], [-0.096531, 12.923574, 7.006135], [6.160142, 11.877635, 10.419303], [-0.288193, 11.098749, 7.544924], [0.314403, 11.36179, 9.324622], [5.554756, 11.607228, 8.639114], [3.078963, 4.392664, 10.415119], [3.375571, 10.919801, 7.554821], [3.313213, 5.006291, 8.633213], [2.446753, 6.22517, 10.93616], [3.145045, 10.302599, 9.335404], [0.781894, 8.551727, 10.941378], [5.679253, 6.763206, 7.001096], [4.011241, 9.094311, 7.005301], [2.644466, 8.052547, 10.411463], [3.818451, 7.269859, 7.544386], [4.42373, 7.537125, 9.326747], [2.041157, 7.78215, 8.630757], [7.187736, 0.565228, 10.414786], [-0.147404, 7.091116, 7.557747], [7.420921, 1.181401, 8.633926], [6.538843, 2.390604, 10.953368], [-0.382101, 6.47537, 9.340083], [4.882415, 4.724114, 10.965602], [2.157294, 2.934971, 7.001453], [0.489317, 5.265718, 7.008702], [6.745228, 4.217276, 10.424354], [0.297264, 3.44129, 7.549178], [0.900573, 3.706528, 9.330935], [6.143653, 3.953565, 8.642619], [1.909558, 19.70699, 10.412063], [3.95938, 3.262014, 7.557914], [2.145394, 20.324039, 8.630944], [1.280667, 21.534483, 10.948969], [3.725634, 2.645207, 9.339972], [1.365416, 0.896227, 10.968292], [4.507119, 22.080095, 7.001549], [4.595511, 1.435968, 7.008585], [3.229754, 0.390312, 10.422326], [2.646702, 22.585821, 7.548202], [3.25108, 22.853016, 9.329729], [2.623727, 0.123971, 8.64221], [6.014814, 15.880706, 10.409552], [-1.31766, 22.406321, 7.556742], [6.244573, 16.496497, 8.627715], [5.369076, 17.702324, 10.951163], [-1.550469, 21.792385, 9.33897], [3.714264, 20.039594, 10.966896], [0.986106, 18.251202, 7.001386], [-0.68241, 20.581699, 7.008139], [5.573251, 19.53239, 10.423464], [-0.87482, 18.756352, 7.548241], [-0.271771, 19.022621, 9.328995], [4.971534, 19.268545, 8.64125], [4.237457, 17.673302, 17.259416], [4.256854, 19.865529, 15.677307], [2.340293, 18.762416, 14.09293], [6.116173, 14.393889, 17.269389], [6.139891, 16.576896, 15.681617], [4.22125, 15.484148, 14.085147], [0.421357, 17.674444, 17.269656], [0.436638, 19.865038, 15.683518], [6.163954, 18.7728, 14.09708], [2.314936, 14.391564, 17.269436], [2.31972, 16.578213, 15.68442], [0.410031, 15.473368, 14.104093], [4.199428, 11.108353, 17.261154], [4.209361, 13.29937, 15.679946], [2.297001, 12.199385, 14.103081], [6.071901, 7.826371, 17.272073], [6.100815, 10.009804, 15.685183], [4.178731, 8.919088, 14.086332], [0.381832, 11.115862, 17.274286], [0.393776, 13.298065, 15.687186], [6.113707, 12.205546, 14.101777], [2.265119, 7.82691, 17.271008], [2.279389, 10.012976, 15.686165], [0.361113, 8.927782, 14.107034], [4.158592, 4.543216, 17.26305], [4.164413, 6.734947, 15.68111], [2.251666, 5.632905, 14.105815], [6.036161, 1.262716, 17.261877], [6.05907, 3.452115, 15.676081], [4.137998, 2.358414, 14.083674], [0.332129, 4.546121, 17.276907], [0.348978, 6.731801, 15.686784], [6.075737, 5.650729, 14.090256], [2.225662, 1.265435, 17.273435], [2.235086, 3.452859, 15.68594], [0.330422, 2.365575, 14.094299], [2.35487, 20.952319, 17.262068], [4.119219, 0.174372, 15.679945], [0.442681, 22.053442, 14.099801], [-1.466816, 20.955399, 17.271918], [0.312435, 0.170279, 15.681846], [4.265403, 22.051721, 14.085737]]}}, "notes_on_the_results": {"warnings": ["One barrier is too near zero for this method to settle the type of alignment."]}, "run_times": ["r²SCAN+rVV10 relaxation of a free sheet in VASP, on 6×6 k-points (12 atoms): 1,991 s on 16 vCPUs (AMD EPYC).", "r²SCAN and HSE06 bands of a free sheet in VASP, on 10×8 k-points (12 atoms): 600 s on 60 vCPUs (AMD EPYC).", "r²SCAN bands of a free sheet with spin–orbit coupling in VASP, on 10×8 k-points (12 atoms): 339 s on 60 vCPUs (AMD EPYC).", "r²SCAN+rVV10 relaxation of a free sheet in VASP, on 8×8 k-points (3 atoms): 211 s on 16 vCPUs (AMD EPYC).", "r²SCAN and HSE06 bands of a free sheet in VASP, on 12×12 k-points (3 atoms): 139 s on 16 vCPUs (Intel Xeon).", "r²SCAN bands of a free sheet with spin–orbit coupling in VASP, on 24×24 k-points (3 atoms): 206 s on 16 vCPUs (AMD EPYC).", "r²SCAN+rVV10 search for the stack's spacing in VASP, on 3×1 k-points (114 atoms): 1,495 s on 60 vCPUs (AMD EPYC).", "r²SCAN+rVV10 relaxation of the stack in VASP, on 3×1 k-points (114 atoms): 1,560 s on 60 vCPUs (Intel Xeon).", "r²SCAN+rVV10 energy and dipole of the stack in VASP, on 3×1 k-points (114 atoms): 2,068 s on 60 vCPUs (Intel Xeon).", "r²SCAN+rVV10 energy and dipole of the stack's lower sheet in VASP, on 3×1 k-points (72 atoms): 351 s on 60 vCPUs (Intel Xeon).", "r²SCAN+rVV10 energy and dipole of the stack's upper sheet in VASP, on 3×1 k-points (42 atoms): 247 s on 60 vCPUs (AMD EPYC)."]}